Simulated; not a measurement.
{"formula": "Ra2CoB6O12", "space_group": "R-3", "property": "magnetic ground state among collinear orders", "method": {"name": "r²SCAN+U (U = 2.3 eV on Co)", "program": "dft", "known_error": "On oxides and halides with a U in our tests, it told rightly whether a magnet has a net moment or is an antiferromagnet in 158 of 184, missed measured ordered moments by 0.3 μB on average, and gave an order to 10 of 11 that really have none."}, "notes": ["The moments are spins alone, and a site's is that within a sphere whose radius is about 0.4 of its atom's shortest bond.", "The values with spin–orbit coupling rest on a further run, with no atom moved and the spins started along c. All the others leave it out.", "Nearly all the compounds of Ra from which the hull is built are copies of like elements' compounds, so a missing competing phase is likelier than usual.", "In our tests on oxides, the gap in r²SCAN with a U missed measured ones by 0.5 eV on average, and was about as often too wide as too narrow."], "caution": "Some of these results are doubtful; see the notes after them.", "structure": {"cell": {"a": 7.184, "c": 16.841}, "sites": [["Ra", "6c", 0, 0, 0.2126], ["Co", "3a", 0, 0, 0], ["B", "18f", 0.0582, 0.2222, 0.5896], ["O", "18f", 0.0128, 0.7708, 0.0787], ["O", "18f", 0.0549, 0.2127, 0.41]], "relaxed_in": "r²SCAN+U (U = 2.3 eV on Co)", "starting_structure": "a guess, made by putting other elements into another crystal's structure, with its cell estimated from like compounds, by learned potentials and a fit to DFT's volumes"}, "values": {"magnetic_order": "ferromagnetic", "kind_of_order_is_decided_in_this_method": false, "net_moment_μB_per_formula_unit": 3.0, "magnetisation_T": 0.14, "site_moments_μB": {"Co": 2.68}, "with_spin_orbit": {"sizes_of_spin_moments_μB": {"Co": 2.67}, "net_spin_moment_μB_per_formula_unit": 3.0}, "without_it_on_the_same_k_points": {"sizes_of_spin_moments_μB": {"Co": 2.68}, "net_spin_moment_μB_per_formula_unit": 3.0}, "list_of_orders": [{"order": "spins opposed in 2/3 of the Co–Co pairs at 6.98 Å", "energy_meV_per_magnetic_atom": -0.1}, {"order": "spins opposed in 1/3 of the Co–Co pairs at 6.98 Å", "energy_meV_per_magnetic_atom": -0.1}, {"order": "parallel spins", "energy_meV_per_magnetic_atom": 0}, {"order": "spins opposed in all of the Co–Co pairs at 6.98 Å", "energy_meV_per_magnetic_atom": 0.0}]}, "ground_state": {"method": "r²SCAN+U", "program": "dft", "energy_above_hull_meV_per_atom": 0}, "notes_on_the_results": {"notes": ["By their coarse meshes of k-points, the list's energies can be several meV off.", "The lowest orders that were compared lie within 1 meV per magnetic atom of each other, so in this method the crystal would order only below about 10 K, if at all, unless other pairs of spins couple more strongly.", "The magnetic order is undecided, since the lowest states are too close to rank with confidence. One of them has opposed spins and no net moment, and the values are for another.", "No state is clearly lower than this one, of those found from five collinear starts. The list's distances and energies, per Co, are from rougher runs with fewer k-points, on the structure relaxed from parallel spins. With the full k-points, and relaxed only where that promised a gain, the best other state lies 0.1 meV per Co lower. That is so slight that parallel spins are shown by convention. The gap depends on the order: in r²SCAN+U and on the same k-points, another state, with opposed spins and no net moment, has a gap that is 0.05 eV wider. The list leaves out the state without moments, which lies at +2768.", "The electrons with a U may settle in several states, and this is the lowest that a search found in this cell. The orbitals with a U have less symmetry than the starting structure, and the atoms were free to follow. A run that starts from free atoms' orbitals, with high parallel spins, ends instead in a metal. Before DFT's relaxation, which may have begun from a structure that a learned potential had relaxed, that lies 49 meV per atom above the lowest state that a search of the orbitals finds."]}}